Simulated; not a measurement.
{"formula": "Sr2BiAlS5", "space_group": "Cmc2_1", "property": "Seebeck coefficient against doping and temperature", "of": {"carriers": "electrons"}, "method": {"name": "Boltzmann equation at a constant relaxation time, on r²SCAN's bands with spin–orbit coupling", "program": "The DFT code and BoltzTraP2 26.3.1", "known_error": "In our only tests with gaps over 1 eV in r²SCAN, on three oxides and TiCoSb, whose gaps reach 2.2 eV, it fell short of all 14 measured coefficients, typically by a third. Our checks add no k-points between the lines that a note describes, so a value can occasionally be off by several times what they show, above all where many bands cross near an edge, as in a supercell."}, "notes": ["Each mass is that of one parabolic band with as many electrons and the same conductivity or Seebeck coefficient.", "While one sign of carrier conducts, the coefficient depends on how the relaxation time changes with energy, and not on its length. The second set of values has scattering in proportion to the density of states, which in doped crystals missed measurements by more, nearly always falling short, and sometimes had the wrong sign.", "The highest power factor is sought among the dopings of 10¹⁷ to 10²¹ per cm³ that give the coefficient the carriers' own sign, and leave the Fermi level within 0.5 eV of the gap.", "Doping only moves the Fermi level in the static crystal's bands, which is crude at 10²¹ per cm³. Phonon drag and polarons are left out, and whether the crystal can be so doped or so heated isn't calculated.", "The remaining notes are on the crystal's structure and ground state.", "Without spin–orbit coupling, the gap in r²SCAN of a compound of Pb, Bi or Po can be far wider than the real one, as it is in PbTe and Bi₂Te₃.", "With spin–orbit coupling a gap in r²SCAN is usually too narrow, so it needn't be nearer the real one than the gap without."], "caution": "Some of these results are doubtful; see the notes after them.", "structure": {"cell": {"a": 3.971, "b": 17.741, "c": 12.581}, "sites": [["Sr", "4a", 0, 0.1115, 0], ["Sr", "4a", 0, 0.1262, 0.3504], ["Bi", "4a", 0, 0.2032, 0.646], ["Al", "4a", 0, 0.4505, 0.263], ["S", "4a", 0, 0.0245, 0.6716], ["S", "4a", 0, 0.2867, 0.9951], ["S", "4a", 0, 0.3271, 0.31], ["S", "4a", 0, 0.3484, 0.6729], ["S", "4a", 0, 0.4919, 0.9184]], "relaxed_in": "r²SCAN", "starting_structure": "a calculated one from the Alexandria database"}, "values": {"net_doping_per_cm3": [1e+18, 1e+19, 1e+20, 1e+21], "seebeck_coefficient_microvolt_per_K": {"300 K": [-560, -362, -176, -36], "600 K": [-638, -440, -244, -64], "900 K": [-674, -476, -278, -84]}, "seebeck_coefficient_with_scattering_by_density_of_states_microvolt_per_K": {"300 K": [-509, -313, -135, -29], "600 K": [-598, -401, -209, -53], "900 K": [-644, -446, -250, -69]}, "seebeck_coefficient_by_axis_microvolt_per_K": {"a": {"300 K": [-561, -364, -178, -42], "600 K": [-644, -446, -251, -69], "900 K": [-680, -482, -284, -86]}, "b": {"300 K": [-558, -361, -172, -9], "600 K": [-622, -424, -226, -43], "900 K": [-658, -459, -262, -79]}, "c": {"300 K": [-540, -343, -154, null], "600 K": [-606, -408, -210, null], "900 K": [null, null, null, null]}}, "conductivity_over_relaxation_time_1e18_per_ohm_m_s": {"300 K": [0.027, 0.27, 2.6, 19], "600 K": [0.024, 0.24, 2.3, 18], "900 K": [0.021, 0.21, 2.0, 16]}, "conductivity_over_relaxation_time_by_axis_1e18_per_ohm_m_s": {"a": {"300 K": [0.058, 0.58, 5.6, 48], "600 K": [0.053, 0.53, 5.2, 44], "900 K": [0.048, 0.47, 4.7, 39]}, "b": {"300 K": [0.019, 0.19, 1.9, 9.7], "600 K": [0.016, 0.16, 1.5, 8.8], "900 K": [0.013, 0.13, 1.2, 8.1]}, "c": {"300 K": [0.0031, 0.03, 0.28, null], "600 K": [0.0022, 0.022, 0.2, null], "900 K": [null, null, null, null]}}, "undoped_seebeck_coefficient_microvolt_per_K": {"900 K": -139}, "undoped_seebeck_coefficient_with_scattering_by_density_of_states_microvolt_per_K": {"900 K": -494}, "undoped_seebeck_coefficient_by_axis_microvolt_per_K": {"a": {"900 K": -397}, "b": {"900 K": -272}, "c": {"900 K": 1041}}, "undoped_conductivity_over_relaxation_time_1e18_per_ohm_m_s": {"900 K": 6.9e-05}, "undoped_conductivity_over_relaxation_time_by_axis_1e18_per_ohm_m_s": {"a": {"900 K": 0.00013}, "b": {"900 K": 3.8e-05}, "c": {"900 K": 3.4e-05}}, "undoped_carriers_of_each_sign_per_cm3": {"900 K": 1900000000000000.0}, "fermi_level_above_the_conduction_band_bottom_eV": {"300 K": [-0.1, -0.04, 0.03, 0.2], "600 K": [-0.26, -0.14, -0.02, 0.19], "900 K": [-0.44, -0.27, -0.08, 0.18]}, "conductivity_mass_in_electron_masses": {"300 K": [1.0, 1.1, 1.1, 1.4], "600 K": [1.2, 1.2, 1.2, 1.6], "900 K": [1.4, 1.4, 1.4, 1.8]}, "seebeck_mass_in_electron_masses": {"300 K": [1.7, 1.7, 1.7, 1.2], "600 K": [1.5, 1.5, 1.5, 1.1], "900 K": [1.4, 1.4, 1.3, 0.98]}, "highest_power_factor_over_relaxation_time_1e10_W_per_m_K2_s": {"300 K": 8.2, "600 K": 16, "900 K": 20}, "doping_at_that_power_factor_per_cm3": {"300 K": 1e+20, "600 K": 2e+20, "900 K": 3e+20}, "seebeck_coefficient_at_that_power_factor_microvolt_per_K": {"300 K": -148, "600 K": -172, "900 K": -184}, "gap_of_these_bands_eV": 1.91}, "ground_state": {"method": "r²SCAN", "program": "dft", "energy_above_hull_meV_per_atom": 12, "magnetic_order": "none"}, "notes_on_the_results": {"notes": ["The bands have a gap of 1.91 eV, against a gap of 2.46 eV without spin–orbit coupling.", "The sums count the calculated bands' states within 1.2 eV of the band edges, with BoltzTraP2's limit on the Fermi function's argument (fd._FD_XMAX) set to 60. For the second set, our script finds the mean squared velocity at each energy in bins of 0.005 meV, on up to eight randomly shifted k-meshes.", "BoltzTraP2 interpolated the bands from 294 k-points that symmetry leaves distinct, and misses further points near the edges by about 1 meV. The crystal's lattice planes lie up to 12.6 Å apart, so each k-point near a band edge was put on a line of 12 across the zone, at right angles to those planes. As a check, the sums were repeated with lines of half as many, and with a Fourier series that is smoother from one line to the next, each time with other random shifts. That changes the given tables of Seebeck coefficients and conductivities by 5% or less, with a coefficient's size taken as at least 86 μV/K and at most 500. Any that it changes by over 5%, or doesn't give, is null, as is an axis's coefficient wherever its conductivity is. So is any mass or power factor that rests on one, or itself changes by over 10%, or whose best doping isn't settled.", "The undoped values hang on the gap, and the coefficient above all on the assumption that electrons and holes have the same relaxation time. At 900 K they hold only for a perfect crystal, since a real one's defects can outnumber so few carriers. At 300 and 600 K so few carriers cross the gap that they aren't given.", "The values without an axis are for grains of all orientations side by side. It can conduct under 5% as well along c as it does at best, so the coefficient there is of little use."]}, "run_times": {"this_property": ["r²SCAN+SOC single point with band energies, 3 runs (18 atoms, 24 k-points): from 63 s (bands at 28 k-points) to 2.5 min (bands at 127 k-points) on 16 vCPUs (Intel Xeon), summing to 4.9 min.", "r²SCAN+SOC single point with band energies (18 atoms, 24 k-points, bands at 147 k-points): 5.0 min on 16 vCPUs (Intel Xeon).", "BoltzTraP2, band interpolation and Boltzmann transport, 3 runs (18 atoms, 32 bands): from 13 s to 23 s (both of those: 294 irreducible k-points) on 4 vCPUs (Intel Xeon), summing to 54 s.", "Together these used 2.7 vCPU-hours."]}}